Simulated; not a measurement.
{"formula": "BaSr2GeO", "space_group": "P4/mmm", "property": "Bader charges", "method": {"name": "r²SCAN+rVV10, with Bader's analysis of the density", "program": "our DFT code", "known_error": "In our tests on over 100 crystals, our DFT code's and VASP's mean charges of an element differed by 0.01 e in the median, and by about 0.3 e at most, in perchlorates, where our DFT code's match a calculation with all the electrons."}, "notes": ["A Bader charge is not an oxidation state: in a salt it's usually smaller, and in an alloy it also counts how the atoms share the space.", "Our own script averages the atoms' charges, and gives any maximum of the density on a bond between two like atoms of a non-metal or metalloid to those atoms.", "Electrons between the atoms, as in an electride, count as an atom's unless the density has a maximum there."], "caution": "The crystal's structure or ground state is in some doubt; see the notes after the results.", "structure": {"cell": {"a": 5.084, "c": 5.257}, "sites": [["Ba", "1a", 0, 0, 0], ["Sr", "2e", 0, 0.5, 0.5], ["Ge", "1c", 0.5, 0.5, 0], ["O", "1b", 0, 0, 0.5]], "relaxed_in": "r²SCAN+rVV10", "starting_structure": "a calculated one from the Alexandria database"}, "values": {"mean_charges_e": {"Ba": 1.18, "Sr": 1.34, "Ge": -2.33, "O": -1.53}, "mean_basin_volumes_Å3": {"Ba": 27.3, "Sr": 20.9, "Ge": 51.2, "O": 15.7}}, "ground_state": {"method": "r²SCAN+rVV10", "program": "our DFT code", "energy_above_hull_meV_per_atom": 63, "magnetic_order": "none"}, "notes_on_the_results": {"notes": ["The remaining notes are on the crystal's structure and ground state.", "The ground state's bands, in r²SCAN+rVV10, touch or overlap only slightly, and that functional can close a real gap."]}, "run_times": {"this_property": ["Our DFT code, r²SCAN+rVV10 single point with Bader charges (5 atoms, 288 k-points): 11 s on 4 vCPUs (AMD EPYC)."]}}